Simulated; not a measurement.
{"case": "As in place of Si at the interface of NiSi₂(001) on Si(001)", "method": "The results below are calculated by density functional theory, and not measured. Each follows the name of its functional. The learned potential PET-MAD relaxed 227 starting structures. From its lowest and displacements of the best, r²SCAN in our DFT code (PAW, 500 eV, Gaussian smearing of 0.1 eV) relaxed 17 to 0.02 eV/Å on a shifted 3×3 k-mesh, and gave the listed sites' values on 6×6. The slab has a dipole correction. Its two ends are held, at the distance that PET-MAD's relaxation or else the clean cell gave, unless r²SCAN's stress across it was over 0.3 GPa and so reset that. HSE06, also in our DFT code, ran on the whole cell at r²SCAN's structures. Its value is its difference from r²SCAN on 4×4, added to r²SCAN's. Taking that on 3×3 instead moves the energies and shifts that are given by up to 0.05 eV. For 3 of HSE06's sites our DFT code warned that a state with a gap or unpaired electrons might lie lower, which wasn't pursued. Band edges are the bulk crystal's in the same functional, placed in the cell by the potential at its atoms. For the lower density, only each region's lowest site, and any undistorted rival of a distorted one, were relaxed again by r²SCAN in a wider cell, with spin where they had it and values on 3×3. The meshes leave a change of under about 0.03 eV between the densities unresolved. A site has spin only where a moment is given. Nothing has spin–orbit coupling.", "check_against_measurements": "This method failed its check against measurements: r²SCAN missed 14 segregation and partition energies at silicides and germanides by 0.46 eV (root mean square), against 0.28 eV for guessing zero, though nearly all of those rest on one study each and about half weren't at equilibrium. Its shifts at the lowest site missed 22 measured changes in the effective barrier, mostly at unknown densities of dopant, by 0.26 eV, against 0.29 eV for guessing no change, and had the right sign for only 11 of the 15 that were 0.1 eV or more. No measurement tested the segregation energy from the semiconductor's interior, which site is lowest, the barriers themselves, or any value in HSE06 or at the lower density.", "numerical_checks": "In 24 cases at contacts, r²SCAN single points in VASP came within 0.08 eV of our DFT code's for one segregation energy each and any shift, and a finer k-mesh moved those by up to 0.04 eV. A longer search found no lower site for that energy but for a form of Se in Si that only a dense sheet can take. A slab thinner by a fifth moved four dopants' energies at one contact by up to 0.07 eV from the semiconductor's interior and 0.13 eV from the metal's.", "limits": "This is one ordered interface at 0 K, with one dopant atom in each cell. It has no steps, dislocations, vacancies, clusters or second phases, which can dominate a real sample, and nothing tests whether so much of the dopant would dissolve.", "interface": "Calculated figures here are r²SCAN's, unless another method is named. NiSi₂ (fluorite type, space group Fm-3m, with a = 5.39 Å before straining) is laid with its (001) face on Si(001), and its [1 0 0] direction along the semiconductor's [1 0 0]. The semiconductor has r²SCAN's own lattice, and the contact is strained to fit it, by +1.1% both along that direction and across it. The Si ends in a plane of 4 Si, with 2 bonds between those atoms. The next plane has 4 Ni, and the one over it 8 Si. The bonds from the semiconductor to the contact, up to 1.2 times the sum of the covalent radii, are 12 Si–Ni of 2.35 to 2.36 Å and 4 Si–Si of 2.52 Å. Each Ni atom at the interface has seven Si neighbours. The slab has 30 Å of the semiconductor under 16 Å of the contact. The contact's far face is held on the strained crystal's sites, and is bare. Hydrogen closes every bond of the semiconductor's far face. The learned potential PET-MAD searched over where each crystal ends and how the two lie, with single atoms of Ni and Si added or removed, and r²SCAN relaxed 7 of its lowest structures. The lowest of those was taken. Short anneals with that potential then found no lower arrangement of the same atoms. The search may have missed a lower structure, and kept only abrupt ones, so any mixing or further reaction of the two crystals is left out. The structure wasn't compared with a measured one.", "definitions": "The segregation energy is that of the cell with As on the lowest site found at the interface, less that with it on the lowest found in one side's interior, both in place of Si. It is negative where the dopant prefers the interface, which reaches from about 3.8 Å under the boundary to 3.8 Å over it. The boundary is the height at which Si, below, meets NiSi₂. The energies in sites count from that lowest site at the interface. Every cell is neutral and has one dopant, so in an interior too the dopants form a sheet. Its carriers can pass to the other side, 1 to 2 nm away, so that reference isn't a bulk crystal's at a set Fermi level. The shift is the doped cell's barrier for electrons less the clean cell's, from the electrostatic potential at the deep atoms of each side, so that it includes any band bending in the first 1 to 2 nm. The barrier for holes changes by as much the other way. A barrier lies between the Fermi level and a band edge of bulk Si, and is negative where the Fermi level is in that band. As was also tried in place of Ni or as an interstitial, with DFT only where the potential put that near the lowest. Sites that replace different atoms are compared at the chemical potentials that the crystals Si and NiSi₂ set.", "warnings": ["Some of these results are doubtful; see the notes after them."], "dopant_density_in_1e14_per_cm2": 1.69, "segregation_energy_eV": {"from the interior of Si": {"r2SCAN": -0.24, "HSE06": -0.31}, "from the interior of NiSi₂": {"r2SCAN": -0.77, "HSE06": -0.66}}, "electron_barrier_shift_eV": {"r2SCAN": -0.26, "HSE06": -0.37}, "lowest_site_at_the_interface": {"relaxed_in": "r2SCAN", "place": "the third atomic layer of Si", "sort": "in place of Si", "height_over_the_boundary_A": -3.2, "neighbours": "4 Si at 2.40 to 2.45 Å", "replaces_atom": 86}, "partition_energy_eV": {"inside NiSi₂ less inside Si": {"r2SCAN": 0.52, "HSE06": 0.36}}, "barriers_eV": {"r2SCAN": {"clean": {"for electrons": 0.22, "for holes": 0.56}, "doped": {"for electrons": -0.04, "for holes": 0.82}}, "HSE06": {"clean": {"for electrons": 0.33, "for holes": 0.82}, "doped": {"for electrons": -0.04, "for holes": 1.19}}}, "at_a_lower_density_in_r2SCAN": {"dopant_density_in_1e14_per_cm2": 0.84, "segregation_energy_eV": {"from the interior of Si": -0.28, "from the interior of NiSi₂": -0.71}, "electron_barrier_shift_eV": -0.22, "neighbours_at_the_interface": "4 Si at 2.40 to 2.44 Å"}, "sites": [{"relaxed_in": "r2SCAN", "place": "the interior of Si", "sort": "in place of Si", "height_over_the_boundary_A": -16.7, "neighbours": "4 Si at 2.44 Å", "replaces_atom": 43, "counts_as_the_interface": false, "energy_eV": {"r2SCAN": 0.24, "HSE06": 0.31}, "raises_the_upper_ends_levels_against_the_lowers_by_eV": {"r2SCAN": 0.3}}, {"relaxed_in": "r2SCAN", "place": "the seventh atomic layer of Si", "sort": "in place of Si", "height_over_the_boundary_A": -8.6, "neighbours": "4 Si at 2.43 to 2.44 Å", "replaces_atom": 49, "counts_as_the_interface": false, "energy_eV": {"r2SCAN": 0.21}, "raises_the_upper_ends_levels_against_the_lowers_by_eV": {"r2SCAN": 0.22}}, {"relaxed_in": "r2SCAN", "place": "the third atomic layer of Si", "sort": "in place of Si", "height_over_the_boundary_A": -3.2, "neighbours": "4 Si at 2.40 to 2.45 Å", "replaces_atom": 86, "counts_as_the_interface": true, "energy_eV": {"r2SCAN": 0.0, "HSE06": 0.0}, "electron_barrier_shift_eV": {"r2SCAN": -0.26, "HSE06": -0.37}}, {"relaxed_in": "r2SCAN", "place": "the third atomic layer of Si", "sort": "in place of Si", "height_over_the_boundary_A": -3.1, "neighbours": "4 Si at 2.42 to 2.43 Å", "replaces_atom": 90, "counts_as_the_interface": true, "energy_eV": {"r2SCAN": 0.18}, "electron_barrier_shift_eV": {"r2SCAN": -0.25}}, {"relaxed_in": "r2SCAN", "place": "the second atomic layer of Si", "sort": "in place of Si", "height_over_the_boundary_A": -1.8, "neighbours": "4 Si at 2.41 to 2.47 Å and 1 Ni at 2.42 Å", "replaces_atom": 87, "counts_as_the_interface": true, "energy_eV": {"r2SCAN": 0.22}, "electron_barrier_shift_eV": {"r2SCAN": -0.23}}, {"relaxed_in": "r2SCAN", "place": "the first atomic layer of Si", "sort": "in place of Si", "height_over_the_boundary_A": -0.7, "neighbours": "2 Ni at 2.42 Å and 4 Si at 2.43 to 2.70 Å", "replaces_atom": 88, "counts_as_the_interface": true, "energy_eV": {"r2SCAN": 0.3}, "electron_barrier_shift_eV": {"r2SCAN": -0.2}}, {"relaxed_in": "r2SCAN", "place": "the interior of NiSi₂", "sort": "in place of Si", "height_over_the_boundary_A": 9.7, "neighbours": "4 Ni at 2.39 to 2.41 Å and 1 Si at 2.71 Å", "replaces_atom": 132, "counts_as_the_interface": false, "energy_eV": {"r2SCAN": 0.77, "HSE06": 0.66}}], "change_in_an_electrons_potential_energy": {"about": "In r²SCAN, with the dopant on that lowest site: the median over the other atoms in slices of 4 Å, against the deep atoms of Si.", "height_over_the_boundary_A": [-30, -26, -22, -18, -14, -10, -6, -2, 2, 6, 10, 14, 16], "eV": [0.01, 0.01, 0.0, -0.01, -0.04, -0.09, -0.15, 0.03, 0.18, 0.25, 0.26, 0.26, 0.26]}, "structures": {"about": "Cartesian positions in Å, both relaxed in r²SCAN. The doped one has the lowest site at the interface, and began from PET-MAD's relaxed structure. Atoms count from 1.", "cell": [[7.6993, 0.0, 0.0], [0.0, 7.6993, 0.0], [0.0, 0.0, 61.0305]], "boundary_z": 38.14, "held_atoms": [1, 2, 9, 10, 17, 18, 25, 26, 33, 34, 35, 36, 37, 38, 39, 40, 138, 139, 140, 150, 151, 152, 162, 163, 164, 174, 175, 176], "clean": ["Si 1.605 5.766 7.875", "Si 1.954 7.692 9.158", "Si 3.874 3.843 10.519", "Si 3.837 5.768 11.878", "Si 5.762 1.918 13.238", "Si 5.764 3.843 14.598", "Si 7.689 7.693 15.960", "Si 7.689 1.918 17.321", "Si 1.605 1.918 7.873", "Si 1.954 3.842 9.160", "Si 3.874 7.692 10.517", "Si 3.837 1.917 11.878", "Si 5.762 5.768 13.238", "Si 5.764 7.693 14.599", "Si 7.689 3.843 15.959", "Si 7.689 5.768 17.320", "Si 5.455 5.767 7.873", "Si 5.803 7.692 9.158", "Si 0.024 3.843 10.519", "Si 7.687 5.768 11.878", "Si 1.912 1.918 13.238", "Si 1.915 3.843 14.598", "Si 3.840 7.693 15.960", "Si 3.839 1.918 17.321", "Si 5.455 1.919 7.874", "Si 5.803 3.843 9.160", "Si 0.025 7.692 10.517", "Si 7.687 1.918 11.877", "Si 1.912 5.768 13.238", "Si 1.915 7.693 14.599", "Si 3.840 3.843 15.959", "Si 3.839 5.768 17.320", "H 0.132 5.765 7.675", "H 2.170 5.764 6.501", "H 2.172 1.920 6.500", "H 0.132 1.916 7.671", "H 3.982 5.768 7.669", "H 6.023 5.765 6.500", "H 3.982 1.919 7.673", "H 6.021 1.920 6.501", "Si 1.915 5.768 18.681", "Si 1.914 7.693 20.042", "Si 3.839 3.845 21.403", "Si 3.839 5.769 22.766", "Si 5.764 1.919 24.123", "Si 5.764 3.841 25.486", "Si 7.689 -0.001 26.847", "Si 7.689 1.920 28.216", "Si 1.914 5.770 29.558", "Si 1.915 7.683 30.930", "Si 3.839 3.857 32.290", "Si 1.915 1.919 18.682", "Si 1.914 3.844 20.042", "Si 3.839 7.692 21.403", "Si 3.839 1.919 22.762", "Si 5.764 5.769 24.128", "Si 5.764 7.696 25.486", "Si 7.689 3.841 26.847", "Si 7.689 5.769 28.200", "Si 1.914 1.920 29.580", "Si 1.915 3.857 30.930", "Si 3.839 7.684 32.290", "Si 5.764 5.768 18.681", "Si 5.764 7.692 20.042", "Si 7.689 3.845 21.403", "Si 7.689 5.769 22.766", "Si 1.914 1.919 24.123", "Si 1.914 3.841 25.486", "Si 3.839 -0.001 26.847", "Si 3.839 1.920 28.216", "Si 5.764 5.770 29.558", "Si 5.764 7.683 30.930", "Si 7.689 3.857 32.290", "Si 5.764 1.919 18.682", "Si 5.764 3.844 20.042", "Si 7.689 7.692 21.403", "Si 7.689 1.919 22.762", "Si 1.914 5.769 24.128", "Si 1.914 7.696 25.486", "Si 3.839 3.841 26.847", "Si 3.839 5.769 28.200", "Si 5.764 1.920 29.580", "Si 5.764 3.857 30.930", "Si 7.689 7.684 32.290", "Si 3.840 5.770 33.678", "Si 5.764 1.921 34.971", "Si 5.764 3.827 36.367", "Si 7.689 0.737 37.565", "Si 3.839 1.921 33.624", "Si 5.764 5.771 35.049", "Si 5.764 0.015 36.367", "Si 7.689 3.105 37.565", "Si 7.689 5.770 33.678", "Si 1.915 1.921 34.971", "Si 1.915 3.827 36.367", "Si 3.840 0.737 37.565", "Si 7.689 1.921 33.624", "Si 1.915 5.771 35.049", "Si 1.915 0.015 36.367", "Si 3.840 3.104 37.565", "Ni 1.915 0.035 38.733", "Si 3.840 7.684 39.985", "Si 1.915 1.921 40.026", "Ni 7.689 5.771 41.336", "Si 1.915 5.771 42.599", "Si 7.689 7.688 42.652", "Ni 5.764 3.857 43.964", "Ni 1.915 3.807 38.733", "Si 3.840 3.857 39.985", "Si 1.915 5.770 39.889", "Ni 7.689 1.921 41.373", "Si 1.915 1.921 42.646", "Si 7.689 3.854 42.652", "Ni 5.764 7.684 43.964", "Ni 5.764 0.035 38.733", "Si 7.689 7.684 39.985", "Si 5.764 1.921 40.026", "Ni 3.840 5.771 41.336", "Si 5.764 5.771 42.599", "Si 3.840 7.688 42.652", "Ni 1.915 3.857 43.964", "Ni 5.764 3.807 38.733", "Si 7.689 3.857 39.985", "Si 5.765 5.770 39.889", "Ni 3.840 1.921 41.373", "Si 5.764 1.921 42.646", "Si 3.840 3.854 42.652", "Ni 1.915 7.684 43.964", "Si 7.689 3.852 45.272", "Si 5.765 5.771 45.273", "Ni 3.840 1.921 46.573", "Si 5.765 1.921 47.893", "Si 3.840 3.845 47.899", "Ni 1.915 -0.001 49.179", "Si 3.840 7.697 50.515", "Si 1.915 1.921 50.517", "Ni 7.690 5.771 51.781", "Si 1.915 5.771 53.204", "Si 7.689 7.696 53.204", "Ni 5.765 3.846 54.531", "Si 7.689 7.689 45.272", "Si 5.764 1.921 45.265", "Ni 3.840 5.771 46.588", "Si 5.765 5.771 47.899", "Si 3.840 7.696 47.899", "Ni 1.915 3.843 49.179", "Si 3.840 3.844 50.515", "Si 1.915 5.771 50.514", "Ni 7.690 1.921 51.784", "Si 1.915 1.921 53.204", "Si 7.689 3.846 53.204", "Ni 5.765 7.695 54.531", "Si 3.840 3.852 45.272", "Si 1.915 5.771 45.273", "Ni 7.689 1.921 46.573", "Si 1.915 1.921 47.893", "Si 7.689 3.845 47.899", "Ni 5.765 -0.001 49.179", "Si 7.689 7.697 50.515", "Si 5.765 1.921 50.517", "Ni 3.840 5.771 51.781", "Si 5.765 5.771 53.204", "Si 3.840 7.696 53.204", "Ni 1.915 3.846 54.531", "Si 3.840 7.689 45.272", "Si 1.915 1.921 45.265", "Ni 7.689 5.771 46.588", "Si 1.915 5.771 47.899", "Si 7.689 7.696 47.899", "Ni 5.765 3.843 49.179", "Si 7.689 3.844 50.515", "Si 5.765 5.771 50.514", "Ni 3.840 1.921 51.784", "Si 5.765 1.921 53.204", "Si 3.840 3.846 53.204", "Ni 1.915 7.695 54.531"], "doped": ["Si 1.605 5.766 7.824", "Si 1.954 7.692 9.108", "Si 3.874 3.842 10.470", "Si 3.837 5.768 11.830", "Si 5.762 1.918 13.192", "Si 5.764 3.843 14.553", "Si 7.689 7.693 15.916", "Si 7.689 1.918 17.278", "Si 1.605 1.918 7.823", "Si 1.954 3.842 9.110", "Si 3.874 7.692 10.469", "Si 3.837 1.917 11.830", "Si 5.762 5.768 13.192", "Si 5.764 7.692 14.554", "Si 7.689 3.843 15.915", "Si 7.689 5.768 17.277", "Si 5.455 5.767 7.823", "Si 5.803 7.692 9.108", "Si 0.025 3.843 10.470", "Si 7.687 5.768 11.830", "Si 1.912 1.918 13.191", "Si 1.915 3.843 14.553", "Si 3.840 7.693 15.916", "Si 3.839 1.918 17.278", "Si 5.455 1.919 7.824", "Si 5.803 3.843 9.110", "Si 0.024 7.692 10.468", "Si 7.687 1.917 11.830", "Si 1.912 5.768 13.192", "Si 1.915 7.693 14.554", "Si 3.840 3.843 15.915", "Si 3.839 5.768 17.277", "H 0.132 5.765 7.624", "H 2.170 5.764 6.450", "H 2.172 1.920 6.450", "H 0.132 1.916 7.620", "H 3.982 5.768 7.618", "H 6.023 5.765 6.450", "H 3.982 1.919 7.622", "H 6.021 1.920 6.451", "Si 1.914 5.767 18.639", "Si 1.914 7.692 20.002", "Si 3.839 3.843 21.364", "Si 3.839 5.768 22.728", "Si 5.764 1.918 24.087", "Si 5.764 3.841 25.450", "Si 7.690 -0.003 26.813", "Si 7.690 1.919 28.180", "Si 1.914 5.769 29.530", "Si 1.914 7.689 30.901", "Si 3.844 3.865 32.260", "Si 1.914 1.918 18.640", "Si 1.914 3.843 20.002", "Si 3.839 7.692 21.364", "Si 3.839 1.918 22.725", "Si 5.764 5.768 24.090", "Si 5.764 7.694 25.451", "Si 7.689 3.841 26.812", "Si 7.689 5.768 28.168", "Si 1.915 1.920 29.544", "Si 1.916 3.851 30.900", "Si 3.843 7.673 32.260", "Si 5.764 5.768 18.639", "Si 5.764 7.692 20.002", "Si 7.689 3.843 21.364", "Si 7.689 5.768 22.727", "Si 1.914 1.918 24.086", "Si 1.914 3.841 25.450", "Si 3.839 -0.004 26.813", "Si 3.840 1.918 28.180", "Si 5.764 5.769 29.527", "Si 5.764 7.685 30.896", "Si 7.687 3.864 32.260", "Si 5.764 1.918 18.640", "Si 5.764 3.843 20.002", "Si 7.689 7.692 21.364", "Si 7.689 1.918 22.725", "Si 1.914 5.768 24.090", "Si 1.915 7.695 25.450", "Si 3.839 3.841 26.813", "Si 3.838 5.768 28.169", "Si 5.765 1.920 29.543", "Si 5.765 3.854 30.896", "Si 7.685 7.673 32.261", "Si 3.833 5.769 33.657", "As 5.764 1.921 34.944", "Si 5.764 3.883 36.407", "Si 7.695 0.740 37.553", "Si 3.787 1.920 33.576", "Si 5.765 5.772 35.007", "Si 5.767 -0.039 36.409", "Si 7.692 3.108 37.553", "Si 7.697 5.768 33.657", "Si 1.914 1.922 34.999", "Si 1.915 3.840 36.362", "Si 3.837 0.739 37.553", "Si 7.741 1.919 33.577", "Si 1.915 5.772 35.030", "Si 1.918 0.005 36.361", "Si 3.837 3.107 37.553", "Ni 1.916 0.036 38.710", "Si 3.841 7.688 39.973", "Si 1.915 1.922 40.006", "Ni 7.687 5.772 41.313", "Si 1.915 5.772 42.577", "Si 7.691 7.687 42.636", "Ni 5.765 3.857 43.950", "Ni 1.915 3.809 38.711", "Si 3.840 3.857 39.973", "Si 1.915 5.773 39.863", "Ni 7.696 1.922 41.358", "Si 1.915 1.922 42.633", "Si 7.691 3.858 42.636", "Ni 5.765 7.687 43.950", "Ni 5.765 0.049 38.729", "Si 7.691 7.688 39.972", "Si 5.765 1.925 40.023", "Ni 3.842 5.772 41.313", "Si 5.764 5.772 42.581", "Si 3.840 7.686 42.636", "Ni 1.916 3.861 43.951", "Ni 5.765 3.800 38.728", "Si 7.690 3.858 39.973", "Si 5.765 5.774 39.853", "Ni 3.833 1.922 41.359", "Si 5.765 1.922 42.627", "Si 3.840 3.857 42.636", "Ni 1.916 7.683 43.951", "Si 7.690 3.853 45.263", "Si 5.765 5.772 45.261", "Ni 3.840 1.922 46.564", "Si 5.765 1.922 47.885", "Si 3.840 3.846 47.889", "Ni 1.915 -0.001 49.171", "Si 3.840 7.698 50.510", "Si 1.915 1.922 50.512", "Ni 7.690 5.771 51.779", "Si 1.915 5.771 53.204", "Si 7.689 7.696 53.204", "Ni 5.765 3.846 54.531", "Si 7.690 7.691 45.263", "Si 5.765 1.922 45.254", "Ni 3.842 5.772 46.578", "Si 5.765 5.771 47.891", "Si 3.840 7.697 47.889", "Ni 1.915 3.844 49.171", "Si 3.840 3.844 50.510", "Si 1.915 5.771 50.509", "Ni 7.690 1.921 51.783", "Si 1.915 1.921 53.204", "Si 7.689 3.846 53.204", "Ni 5.765 7.695 54.531", "Si 3.840 3.853 45.263", "Si 1.915 5.772 45.264", "Ni 7.690 1.922 46.564", "Si 1.915 1.922 47.886", "Si 7.689 3.846 47.889", "Ni 5.765 0.000 49.172", "Si 7.690 7.698 50.510", "Si 5.765 1.922 50.512", "Ni 3.840 5.771 51.780", "Si 5.765 5.771 53.204", "Si 3.840 7.696 53.204", "Ni 1.915 3.846 54.531", "Si 3.841 7.691 45.263", "Si 1.916 1.922 45.253", "Ni 7.689 5.772 46.578", "Si 1.915 5.771 47.890", "Si 7.689 7.697 47.889", "Ni 5.765 3.843 49.172", "Si 7.690 3.844 50.510", "Si 5.765 5.771 50.509", "Ni 3.840 1.921 51.783", "Si 5.765 1.921 53.204", "Si 3.840 3.846 53.204", "Ni 1.915 7.695 54.531"]}, "notes_on_the_results": {"warnings": ["In r²SCAN the Fermi level of the doped cell lies at or past a band edge of Si. Carriers then limit the shift, which depends on the method's gap and the slab's thickness.", "In HSE06 the Fermi level of the doped cell lies at or past a band edge of Si. Carriers then limit the shift, which depends on the method's gap and the slab's thickness."]}, "run_times": ["r²SCAN relaxation in our DFT code, 22 runs (176 to 352 atoms): 235 to 635 s each on 16 vCPUs (AMD EPYC).", "search of the dopant's sites with the learned potential PET-MAD (176 atoms): 884 s on 16 vCPUs (AMD EPYC).", "r²SCAN single point in our DFT code, 24 runs (176 to 352 atoms): 73 to 787 s each on 16 vCPUs (AMD EPYC).", "HSE06 single point in our DFT code, 4 runs (176 atoms): 475 to 759 s each on 60 vCPUs (AMD EPYC, Intel Xeon).", "HSE06 single point in our DFT code, 4 runs (176 atoms): 366 to 612 s each on 32 vCPUs (AMD EPYC).", "HSE06 single point in our DFT code, 3 runs (176 atoms): 2,072 to 3,968 s each on 60 vCPUs (AMD EPYC, Intel Xeon).", "HSE06 single point in our DFT code, 3 runs (176 atoms): 304 to 309 s each on 16 vCPUs (AMD EPYC).", "r²SCAN single point in our DFT code, 3 runs (352 atoms): 441 to 576 s each on 32 vCPUs (AMD EPYC).", "r²SCAN band edges of a bulk crystal in our DFT code, 2 runs (2 atoms): 5 s each on 16 vCPUs (AMD EPYC).", "HSE06 band edges of a bulk crystal in our DFT code (2 atoms): 7 s on 16 vCPUs (AMD EPYC)."]}